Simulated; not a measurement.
{"formula": "Cs4U2V2O13", "space_group": "Pmmn", "property": "relaxed structure and formation energy", "method": {"name": "r²SCAN", "program": "dft", "known_error": "On compounds of Pa to Cm in our tests, with or without rVV10, it missed over 50 measured formation enthalpies by 0.07 to 0.08 eV per atom and 147 volumes by 2.2% on average. Its competing phases and elements may have used any of our builds. Put on one zero, their energies agreed within 0.13 meV per atom in nine of ten, but about one magnetic run in fifty ended in another state."}, "notes": ["The values with spin–orbit coupling rest on a further run, with no atom moved. All the others leave it out. With Pa to Cm we haven't tested the coupling's effect on the formation energy against measurement, and it can differ much between functionals and between programs.", "The hull is built from a list of measured and predicted phases of these elements, in the same method. Most of those were relaxed by a learned potential and then loosely by DFT, which in a few left the potential's cell as it was.", "In our tests the cohesive energies of 22 transition metals missed by 0.4 eV per atom on average, and a compound carries its elements' errors in proportion.", "In our tests the cohesive energies of Th to Cm missed by up to 1 eV per atom.", "A label such as Cs1 counts that element's sites, in the structure's order.", "The formation energy is relative to bcc Cs, α-U, bcc V and O₂ molecules.", "Our list of phases has no other structure of this formula, so none was compared.", "Uranium has no stable isotope, so this crystal is radioactive.", "Where empty 5f levels set the gap, that in r²SCAN can be far narrower than a hybrid functional's, and we haven't tested it against measurement.", "With spin–orbit coupling a gap in r²SCAN is usually too narrow, so it needn't be nearer the real one than the gap without."], "caution": "Some of these results are doubtful; see the notes after them.", "values": {"formation_energy_eV_per_atom": -2.847, "energy_above_hull_meV_per_atom": 0, "cohesive_energy_eV_per_atom": 5.7, "band_gap_eV": 2.42, "gap_is_direct": true, "least_direct_gap_eV": 2.42, "density_g_per_cm3": 5.27, "volume_Å3_per_atom": 19.76, "magnetic_order": "none", "formation_energy_with_spin_orbit_eV_per_atom": -2.863, "band_gap_with_spin_orbit_eV": 1.89, "least_direct_gap_with_spin_orbit_eV": 1.89, "dimensions_of_bonding": 3, "is_polar": false, "nearest_neighbours_Å": {"V–O": 1.64, "U–O": 1.85, "Cs–O": 3.1}, "neighbours": {"Cs1": "11 O (7 at 3.10 to 3.26 and 4 at 3.84 Å) [3 more O at 4.04 to 4.09 Å]", "Cs2": "12 O at 3.22 to 3.51 Å", "Cs3": "9 O at 3.14 to 3.41 Å [1 more O at 3.87 Å]", "U": "6 O (2 at 1.85, 2 at 2.14 and 2 at 2.33 Å, the nearest two 180° apart) [UO₆ octahedron, uneven bonds]", "V": "4 O (1 at 1.64, 2 at 1.71 and 1 at 1.79 Å) [VO₄ tetrahedron]", "O1": "2 V at 1.79 Å (159° apart) and 1 Cs at 3.15 Å", "O2": "2 U at 2.14 Å (161° apart) and 2 Cs at 3.31 and 3.41 Å", "O3": "1 V at 1.64 Å and 4 Cs (2 at 3.16, 1 at 3.24 and 1 at 3.26 Å)", "O4": "1 V at 1.71 Å, 1 U at 2.33 Å and 3 Cs (1 at 3.22, 1 at 3.35 and 1 at 3.84 Å)", "O5": "1 U at 1.85 Å and 4 Cs at 3.10 to 3.51 Å"}, "shortest_distances_of_other_pairs_Å": {"V–V": 3.53, "Cs–Cs": 3.84, "Cs–V": 3.86, "U–V": 4.0}, "lowest_mixture_of_other_formulas": [{"formula": "CsUVO6", "space_group": "P2_1/c", "share_of_atoms": 0.536, "formation_energy_eV_per_atom": -2.944, "structure_is_from": "the Materials Project"}, {"formula": "Cs2UO4", "space_group": "I4/mmm", "share_of_atoms": 0.25, "formation_energy_eV_per_atom": -2.839, "structure_is_from": "the Materials Project"}, {"formula": "Cs5V3O10", "space_group": "P4_12_12", "share_of_atoms": 0.214, "formation_energy_eV_per_atom": -2.503, "structure_is_by_analogy": true}], "energy_above_that_mixture_meV_per_atom": -23}, "measured": ["Measured at an unlisted temperature: a = 8.483 Å, b = 13.426 Å and c = 7.137 Å (Obbade et al., Journal of Solid State Chemistry 177, 1567, 2004; COD 1532781). The relaxed volume is 2.1% larger. In the measured cell, the relaxed fractional coordinates put every atom within 0.20 Å of its measured place.", "Measured: volume 19.35 Å³/atom (diffraction)."], "structure": {"origin_choice": 2, "cell": {"a": 8.449, "b": 13.66, "c": 7.189}, "sites": [["Cs", "2a", 0.25, 0.25, 0.2309], ["Cs", "2b", 0.25, 0.75, 0.8708], ["Cs", "4e", 0.25, 0.5542, 0.4877], ["U", "4c", 0, 0, 0], ["V", "4f", 0.0413, 0.25, 0.7148], ["O", "2a", 0.25, 0.25, 0.6688], ["O", "4e", 0.25, 0.5116, 0.9548], ["O", "4f", 0.5516, 0.25, 0.5142], ["O", "8g", -0.011, 0.1481, 0.8386], ["O", "8g", 0.0322, 0.0677, 0.2204]], "relaxed_in": "r²SCAN", "before_relaxation": {"source": "a measured one from the Crystallography Open Database", "space_group": "Pmmn", "origin_choice": 2, "cell": {"a": 8.483, "b": 13.426, "c": 7.137}, "sites": [["Cs", "2a", 0.25, 0.25, 0.2058], ["Cs", "2b", 0.25, 0.75, 0.8729], ["Cs", "4e", 0.25, 0.5449, 0.487], ["U", "4c", 0, 0, 0], ["V", "4f", 0.0455, 0.25, 0.7025], ["O", "2a", 0.25, 0.25, 0.641], ["O", "4e", 0.25, 0.5135, 0.979], ["O", "4f", 0.558, 0.25, 0.514], ["O", "8g", 0.001, 0.1474, 0.83], ["O", "8g", 0.019, 0.0708, 0.219]]}}, "notes_on_the_results": {"notes": ["DFT reaches this structure both by itself and after a learned potential has taken the relaxation's first steps. No distortion of lower symmetry was looked for, except any that an order of spins or orbitals brings, so the crystal may be unstable against one.", "Through its 6 O, U shares corners with 2 U (U–O–U 161°) and 2 V. Through its 4 O, V shares corners with 2 U and 1 V (V–O–V 159°). That count leaves out Cs.", "The relaxed crystal is itself among the listed phases, one from the Materials Project, and the Materials Project or the COD lists a sample in its space group.", "No moments survive from a start with parallel spins.", "The band gap is direct, at Γ.", "Its band edges weren't searched for again with spin–orbit coupling, so its gap with that may be too wide."]}, "run_times": {"relaxation_and_ground_state": ["The learned potential PET-OMat, first guess at the structure, which DFT may not use (42 atoms): 9 s on 4 vCPUs (AMD EPYC).", "r²SCAN single point, 3 runs (42 atoms): from 18 s (48 k-points) to 23 s (18 k-points, spin-polarised) on 16 vCPUs (AMD EPYC), summing to 63 s.", "r²SCAN single point (42 atoms, 8 k-points): 24 s on 4 vCPUs (AMD EPYC).", "r²SCAN relaxation, 2 runs (42 atoms): 1.9 min (8 k-points, 10 steps) and 3.8 min (18 k-points, 14 steps) on 16 vCPUs (AMD EPYC).", "r²SCAN single point with band energies, 2 runs (42 atoms, 18 k-points): 24 s (bands at 19 k-points) and 34 s (bands at 50 k-points) on 16 vCPUs (AMD EPYC).", "r²SCAN+SOC single point with band energies (42 atoms, 8 k-points, bands at 11 k-points): 43 s on 16 vCPUs (AMD EPYC).", "Together these used 2.3 vCPU-hours."]}}